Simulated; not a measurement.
{"formula": "C10H5F5Fe", "space_group": "P2_1/m", "property": "magnetic ground state among collinear orders", "method": {"name": "r²SCAN+rVV10", "program": "dft", "known_error": "On insulators without a U in our tests, it told rightly whether a magnet has a net moment or is an antiferromagnet in 124 of 135, missed measured ordered moments by 0.4 μB on average, and gave an order to 9 of 22 that really have none. Its competing phases and elements may have used any of our builds. Put on one zero, their energies agreed within 0.13 meV per atom in nine of ten, but about one magnetic run in fifty ended in another state."}, "notes": ["In a crystal of molecules, the gap in r²SCAN+rVV10 was typically 35 to 45% narrower than by G₀W₀ in our tests."], "structure": {"cell": {"a": 6.564, "b": 9.902, "c": 7.163, "beta": 112.49}, "sites": [["Fe", "2e", 0.0109, 0.25, 0.272], ["C", "2e", 0.1744, 0.25, 0.0883], ["C", "2e", 0.6844, 0.25, 0.0889], ["C", "4f", 0.1768, 0.6779, 0.5788], ["C", "4f", 0.2276, 0.1335, 0.2149], ["C", "4f", 0.2628, 0.6334, 0.784], ["C", "4f", 0.314, 0.1783, 0.4193], ["H", "2e", 0.622, 0.25, 0.9258], ["H", "4f", 0.1174, 0.6142, 0.4466], ["H", "4f", 0.279, 0.5298, 0.834], ["F", "2e", 0.1032, 0.25, 0.8869], ["F", "4f", 0.2116, 0.0054, 0.1533], ["F", "4f", 0.3944, 0.1011, 0.5838]], "relaxed_in": "r²SCAN+rVV10", "starting_structure": "a measured one from the Crystallography Open Database"}, "values": {"magnetic_order": "none", "kind_of_order_is_decided_in_this_method": true, "net_moment_μB_per_formula_unit": 0.0}, "ground_state": {"method": "r²SCAN+rVV10", "program": "dft", "energy_above_hull_meV_per_atom": 483}, "notes_on_the_results": {"notes": ["Its volume ends 5% smaller than in the measured structure from which it began. The calculation leaves out thermal and zero-point expansion.", "No moments survive from a start with parallel spins."]}}